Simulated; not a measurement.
{"formula": "BaTe4O9", "space_group": "C2/c", "property": "the electronic and static permittivities, Born charges and optical vibrations at Γ", "method": {"name": "the dielectric response, starting from the crystal as relaxed in revPBE+D3", "program": "our DFT code", "run_in": "revPBE+D3", "as_run": ["Our DFT code calculated the response to a field and the vibrations at Γ by perturbation theory in revPBE+D3, for the relaxed crystal. The k-mesh may be coarse for the vibrations. It wasn't refined further, since a small error in their forces would change the static permittivity by under 4%."], "by_quantity": ["birefringence: revPBE+D3, of the electrons alone, at long wavelengths; in size", "refractive index: revPBE+D3, of the electrons alone, at long wavelengths"], "in_general": "Perturbation theory gives the electronic permittivity and, except in most magnets, the Born charges. Where it can't take the ground state's functional, another stands in. Harmonic vibrations give the ions' part. Against measurements, r²SCAN's electronic permittivity was typically 5% off (HSE06's 2%), at worst 31% high or 66% low, and the top frequency 3%. Across 120 crystals, r²SCAN's static permittivity was typically 4% off below 20, and 21% above. Our DFT code gives the electrons' response and force constants. A repeat uses VASP. Our own scripts take slopes where runs give only forces or Berry phases, impose symmetry and sum rules, find the modes, and apply Gonze and Lee's formulas."}, "notes": ["Our DFT code calculated the response to a field and the vibrations at Γ by perturbation theory in revPBE+D3, for the relaxed crystal. The k-mesh may be coarse for the vibrations. It wasn't refined further, since a small error in their forces would change the static permittivity by under 4%."], "caution": "Some of these results are doubtful; see the notes after them.", "values": {"electronic_permittivity": 4.6, "static_permittivity": 19.9, "refractive_index": 2.145, "birefringence": 0.184, "lowest_optical_vibration_at_Γ_in_cm⁻¹": 19, "highest_vibration_at_Γ_without_the_longitudinal_shift_in_cm⁻¹": 750, "highest_vibration_at_Γ_with_the_longitudinal_shift_in_cm⁻¹": 751}, "structure": {"cell": {"a": 19.635, "b": 4.454, "c": 23.159, "beta": 112.13}, "sites": [["Ba", "8f", 0.2087, 0.2132, 0.1596], ["Te", "8f", 0.035, 0.3187, 0.6539], ["Te", "8f", 0.0837, 0.3487, 0.5104], ["Te", "8f", 0.1104, 0.1735, 0.284], ["Te", "8f", 0.1969, 0.0041, 0.4506], ["O", "8f", 0.0065, 0.4915, 0.057], ["O", "8f", 0.0515, 0.2707, 0.1838], ["O", "8f", 0.0833, 0.2271, 0.7483], ["O", "8f", 0.1123, 0.2615, 0.4337], ["O", "8f", 0.1241, 0.2674, 0.6433], ["O", "8f", 0.1353, 0.2927, 0.0317], ["O", "8f", 0.166, 0.096, 0.8612], ["O", "8f", 0.2004, 0.232, 0.2753], ["O", "8f", 0.2374, 0.1834, 0.5531]], "relaxed_in": "revPBE+D3", "starting_structure": "a measured one from the Crystallography Open Database"}, "notes_on_the_results": {"notes": ["Electronic permittivity ε∞, with the ions held: 4.37 along b, and from 4.32 to 5.12 in the plane of a and c, with a mean of 4.60. Well below the gap and above the vibrations, the mean gives a refractive index of 2.145, and the birefringence is 0.184.", "Born charges in e, as means over directions, with their range over an element's sites: Ba +2.87, Te +4.15 to +4.33, O −2.61 to −1.78.", "Static permittivity, with the ions free and the cell held: 11.7 along b, and from 15.1 to 32.8 in the plane of a and c, with a mean of 19.9. Of the 15.3 that the ions add to the mean, 2.39 comes from the vibration at 247 cm⁻¹ (kinetic energy 81% O and 18% Te) and 1.27 from that at 106 cm⁻¹ (69% Te and 30% O). The lowest vibration that adds 0.1 or more is at 36 cm⁻¹ (77% Te and 20% O), and adds 0.18. The polar vibrations' mean frequency, weighted by what each adds and taken over inverse squares, is 103 cm⁻¹.", "Optical vibrations at Γ, without the longitudinal shift, run from 19 to 750 cm⁻¹, and number 165. The lowest one's kinetic energy is 73% Te and 19% O, and the highest one's 90% O and 10% Te. With the field that a long polar wave brings, the highest frequency in any direction is 751 cm⁻¹.", "The lowest frequency is too near zero to tell whether the crystal would distort, since for such a vibration a real one under 20 cm⁻¹ can't be told from an imaginary one."], "on_the_method": {"caveats": ["The lowest frequency is too near zero to tell whether the crystal would distort, since for such a vibration a real one under 20 cm⁻¹ can't be told from an imaginary one."]}}, "run_times": {"this_calculation": ["Our DFT code, revPBE+D3 DFPT Γ-point phonons, permittivity and Born charges with their ground state (56 atoms, 12 k-points, further k-points of its own for the field's response): 4.8 min on 16 vCPUs (AMD EPYC)."]}}